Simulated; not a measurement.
{"formula": "YCo4Sn4Ge2", "space_group": "I-42m", "property": "magnetic ordering temperature, exchange couplings and magnons", "method": {"name": "r²SCAN linear response, with a classical Monte Carlo", "program": "The DFT code and UppASD 6.0.2"}, "notes": ["The spins are turned slightly, with all the electrons free to relax, and the energy is mapped on E = −Σ J e·e over pairs of unit vectors, so a positive J favours parallel spins.", "The Curie–Weiss temperature is much rougher than an ordering temperature, and can have the wrong sign where couplings compete.", "A coupling's neighbours are the number of such pairs that an atom of its first site has, on average.", "The values leave out spin–orbit coupling.", "The remaining notes are on the crystal's structure and ground state.", "r²SCAN puts the magnetic metals Cr, Fe and Co too low in energy beside many of their compounds, so one that has been made can seem unstable, most of all where that element is among its competing phases. r²SCAN puts grey tin, the reference for Sn, about 0.1 eV per atom too far below white tin, the metal (against the real difference in Mehl et al., arXiv:2010.07168). So a metal's formation energy can be about 0.1 eV too high for each Sn atom, as our fit to measured intermetallics also finds, with a wide scatter. That changes its energy above the hull only where elemental Sn is a competing phase."], "caution": "Some of these results are doubtful; see the notes after them.", "structure": {"cell": {"a": 6.352, "c": 9.475}, "sites": [["Y", "2a", 0, 0, 0], ["Co", "8i", 0.1805, 0.1805, 0.4307], ["Sn", "8i", 0.1771, 0.1771, 0.7055], ["Ge", "4c", 0, 0.5, 0]], "relaxed_in": "r²SCAN", "starting_structure": "a calculated one from the Open Quantum Materials Database"}, "values": {"curie_temperature_K": 60, "mean_field_temperature_K": 79, "curie_weiss_temperature_K": 79, "model_keeps_the_order": true, "magnon_bandwidth_meV": 153, "spin_wave_stiffness_meV_Å2": 289, "exchange_stiffness_pJ_per_m": 0.85, "mean_spins_with_what_they_induce_μB": {"Co": 0.35}, "chief_couplings": [{"pair": "Co–Co", "distance_Å": 2.64, "neighbours": 2, "J_meV": 3.58}, {"pair": "Co–Co", "distance_Å": 3.24, "neighbours": 1, "J_meV": 2.86}, {"pair": "Co–Co", "distance_Å": 4.27, "neighbours": 2, "J_meV": 0.54}, {"pair": "Co–Co", "distance_Å": 4.66, "neighbours": 2, "J_meV": 1.45}, {"pair": "Co–Co", "distance_Å": 4.75, "neighbours": 4, "J_meV": 0.68}, {"pair": "Co–Co", "distance_Å": 4.9, "neighbours": 2, "J_meV": 0.81}]}, "ground_state": {"method": "r²SCAN", "program": "dft", "energy_above_hull_meV_per_atom": 90, "magnetic_order": "ferromagnetic"}, "notes_on_the_results": {"notes": ["In this calculation it is a metal.", "All of one atom's couplings add up to: Co +20.4 meV. The model fades them out between 12 and 24 Å, and each sum is of the faded ones, though the chief couplings are given whole.", "In the model this order is stable against every small turn, so no spiral, canting or other order lies lower.", "Moments this small change their size as they turn, which the model leaves out, so the temperatures may be wrong by a factor of two or more.", "The magnons are from linear spin-wave theory without anisotropy. Their stiffness is the geometric mean of three principal values that run from 230 to 440 meV Å². The higher magnons would be broadened by the electrons' spin flips. The model holds these small moments at a fixed size, so its magnons may be far off.", "The response is on a k-mesh of 512 points, with a smearing of 0.1 eV.", "A metal's distant couplings converge slowly. In our test on 142 metals of up to 16 atoms, by the force theorem, a k-mesh 1.5 times as fine, with the couplings faded out by 36 Å, changed the mean-field temperature by a median 1%. It changed those stiffnesses and magnon speeds that we would give as values by a median 3%, and one in ten by over 14%, and it reversed the order's stability against small turns in 9 of the metals.", "The remaining notes are on the crystal's structure and ground state.", "DFT often gives a metal weak moments that the real one lacks, so this one's may not be real."]}, "run_times": {"this_property": ["r²SCAN single point (11 atoms, 75 k-points, spin-polarised, light settings): 14 s on 4 vCPUs (AMD EPYC).", "r²SCAN single point with exchange couplings (11 atoms, 8×8×8 k-mesh, spin-polarised): 5.9 min on 16 vCPUs (Intel Xeon).", "UppASD, classical Heisenberg Monte Carlo temperature scan with the model's ground state and spin waves (4 spins and 2,428 couplings per cell, supercells of some thousands of spins): 6.8 min on 2 vCPUs (AMD EPYC).", "Together these used 1.8 vCPU-hours."]}}